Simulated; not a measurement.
{"material": "amorphous Si₉₁Ta₉ oxide", "family": "silicate, aluminate and oxynitride glasses", "design": {"Al": 0, "Mg": 0, "Sr": 0, "La": 0, "Y": 0, "Sc": 0, "Ta": 9, "Ti": 0, "nitrogen": 0}, "nominal_atomic_percent": {"Si": 29.89, "Ta": 2.96, "O": 67.16}, "method": "A learned potential (a NEP fitted to r²SCAN) cooled 16 melts of about 401 atoms from 4101 K at 7 K/ps in LAMMPS. Anions were kept from pairing in the melts, and any percentage of N in the name is of the anions. The densities and neighbours are the potential's, at 300 K, over the 16 that stayed amorphous. The mean coordination counts the anions around a cation, which lie within 2.1 Å of Si and 2.6 Å of Ta. The neighbours are counted in the same way. The rest are means over small cells, which the potential quenched faster. r²SCAN in the DFT code relaxed the atoms without spin, in a cell whose volume the potential had set, and HSE06 was run on the result. A gap lies between a cell's highest filled and lowest empty levels at Γ, so tail and defect states count. The formation energy is from the elements' crystals and O₂ and N₂ molecules, with no correction. The quench is many orders of magnitude faster than any real melt's, and the glass has no hydrogen or pores, so a deposited film may be denser or lighter. This composition may crystallise or unmix when it is really melted.", "check_against_measurements": {"summary": "This method's density was compared with 56 measurements on bulk silicate, aluminate and oxynitride glasses, of which 23 were new after the potential's last refit. It was 4% low on average and 11% low at worst, in the only glass with Ta, and a change between two glasses was off by 3.7% (root mean square). Only one glass had Ti, and every one with nitrogen also had Mg, Sr, Sc, Y or La. The number density is the same quantity over the known mean mass, so it has the same errors. No deposited film was compared, and nor was any gap, formation energy or coordination number.", "properties": {"density": {"bar": "met", "least_change_taken_as_resolved": "8%"}, "number density": {"bar": "met", "least_change_taken_as_resolved": "8%"}}}, "density_g_per_cm3": {"mean": 2.63, "standard_error": 0.014}, "atoms_per_nm3": {"mean": 64.663, "standard_error": 0.284}, "mean_coordination": {"mean": 4.088, "standard_error": 0.003}, "formation_energy_ev_per_atom": {"mean": -2.902, "standard_error": 0.007}, "r2scan_gap_ev": {"mean": 4.507, "standard_error": 0.184}, "hse06_gap_ev": {"mean": 5.725, "standard_error": 0.183}, "each_glass_density_g_per_cm3": [2.665, 2.607, 2.647, 2.679, 2.541, 2.64, 2.687, 2.498, 2.605, 2.718, 2.598, 2.684, 2.633, 2.637, 2.64, 2.603], "neighbours": {"Si": {"O": {"number": 4.001, "distance_angstrom": 1.624}}, "Ta": {"O": {"number": 4.968, "distance_angstrom": 1.933}}}, "small_cells": {"asked": 6, "relaxed": 6, "with_hse06": 6, "whose_relaxation_ended_early": 0, "with_crystalline_order": 0}, "run_times": ["a learned potential's quench at 7 K/ps in LAMMPS, 4 melts to a run, 4 runs (399 to 402 atoms): 3,241 to 3,907 s each on 4 vCPUs (AMD EPYC).", "a learned potential's quench of 6 small cells in LAMMPS (79 atoms): 209 s on 4 vCPUs (AMD EPYC).", "r²SCAN relaxation, 6 runs (79 to 80 atoms): 22 to 82 s each on 16 vCPUs (AMD EPYC, Intel Xeon).", "r²SCAN single point, 6 runs (79 to 80 atoms): 5 to 14 s each on 16 vCPUs (AMD EPYC, Intel Xeon).", "HSE06 single point, 6 runs (79 to 80 atoms): 13 to 33 s each on 16 vCPUs (AMD EPYC, Intel Xeon)."]}